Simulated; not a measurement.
{"series": "Co adatoms on faces of Fe", "what_changes": "the face", "about": "These values are gathered from the members' own records, and the series may have further members that aren't given here. A pair of members is compared in the methods that have both. The methods disagree on it if two put it in opposite orders, each by more than any stated margin, and it's otherwise too close to tell if one is within that margin. Signs are counted likewise. A percentage is null where the mean size is within the margin. Agreement between methods doesn't show that they're right.", "quantities": [{"quantity": "barrier for hopping, in the easiest direction, in eV", "methods_and_checks": ["Plane-wave PAW in the DFT code. Sites and paths were searched on a learned potential that was corrected to each member's first method, and were converged in every semilocal one, while any hybrid's values are single points. A barrier for hopping is the highest saddle on the lowest route that was found from the adatom's lowest site to a copy of it, less that site's energy. On flat faces, mostly of metals, r²SCAN+rVV10's barriers have a median error of 26% against 87 measurements, which misses our mark of 20%."], "members": [{"member": "Fe(100)", "RPBE": 1.08, "r²SCAN+rVV10": 1.11}, {"member": "Fe(110)", "RPBE": 0.311, "r²SCAN+rVV10": 0.306}], "agreement": {"margin": 0.02, "r²SCAN+rVV10 against RPBE": {"on_each_member's_sign": {"agree": 2, "disagree": 0}, "on_each_pair's_order": {"agree": 1, "disagree": 0}, "mean_difference": 0.0125, "mean_absolute_difference_as_percent_of_the_mean_size": 2.5, "mean_absolute_difference_in_changes_between_members_as_percent_of_their_mean_size": 4.6}}}, {"quantity": "adsorption energy, in eV", "methods_and_checks": ["Plane-wave PAW in the DFT code. Sites and paths were searched on a learned potential that was corrected to each member's first method, and were converged in every semilocal one, while any hybrid's values are single points. An adsorption energy is from the clean slab and the free atom, and is negative where the atom binds. Against 26 measured adsorption energies of metal atoms, nearly all on metals, r²SCAN+rVV10's median error is 26% (0.53 eV; always guessing the measured median gives 15%), and it binds too strongly in 21. That misses our mark of 10%."], "members": [{"member": "Fe(100)", "RPBE": -4.158, "r²SCAN+rVV10": -4.429}, {"member": "Fe(110)", "RPBE": -3.931, "r²SCAN+rVV10": -4.575}], "agreement": {"margin": 0.02, "r²SCAN+rVV10 against RPBE": {"on_each_member's_sign": {"agree": 2, "disagree": 0}, "on_each_pair's_order": {"agree": 0, "disagree": 1}, "mean_difference": -0.458, "mean_absolute_difference_as_percent_of_the_mean_size": 11.3, "mean_absolute_difference_in_changes_between_members_as_percent_of_their_mean_size": 164.3}}}]}